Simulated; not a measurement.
{"formula": "Sr3Sn2S7", "space_group": "Pbam", "property": "orbital make-up of the electronic states", "method": {"name": "r²SCAN, with Löwdin's projections of the states", "program": "our DFT code", "known_error": "In our tests on 61 crystals, our DFT code and VASP agreed within 0.05 eV on a centre and 1 point on a share nine times in ten, but another choice of orbitals often changes a share by 10 to 60% of itself, and typically moves a centre by 0.1 eV, or by 0.3 for an early metal's d and 0.7 for a metal's p."}, "notes": ["Our DFT code projects the states on free atoms' orbitals, made orthogonal by Löwdin's method, and our own script averages over energy, so counts and shares are approximate.", "A shell's centre is the mean energy of the middle 80% of its filled states, over all its element's atoms, and its marks are the means around their 10% and 90% points. Its count includes its share of the bonds, so a formally empty shell has one too.", "Energies are from the valence-band top, and states are counted down to −17 eV. A shell may have gaps between its marks, so its centre is a mean and needn't be a level. Weight in a distant band can pull a mark far out, and the centre too.", "The shares of the highest filled and the lowest empty state are means over any states that are degenerate with them. Those within 0.3 eV can differ, since a flatter band nearby can outweigh that state.", "The rest of the states lies in shells that aren't named, such as most elements' outer s, or in no orbital, as between the atoms. Most metals' empty p shells aren't projected on, so their neighbours' counts and shares take in part of that weight.", "The empty d shell of Sr is projected on for the shares, and not for the counts.", "The d shell of Sr is wide enough to take in part of the neighbours' states, so its weight in the filled states can be too high.", "These states are calculated without spin–orbit coupling, which would split Sn 5p."], "values": {"filled_shells": {"Sn 5s": {"electrons_per_atom": 1.2, "centre_eV": -7.93, "lower_mark_eV": -13.1, "upper_mark_eV": -5.4}, "Sn 5p": {"electrons_per_atom": 2.0, "centre_eV": null, "lower_mark_eV": null, "upper_mark_eV": -2.1}, "S 3p": {"electrons_per_atom": 5.0, "centre_eV": -1.69, "lower_mark_eV": -4.1, "upper_mark_eV": -0.4}}, "shares_within_0.3_eV_of_the_valence_band_top_percent": {"S 3p": 93, "Sr 4d": 5, "Sn 5p": 1, "the rest": 2}, "shares_within_0.3_eV_of_the_conduction_band_bottom_percent": {"S 3p": 40, "Sn 5s": 34, "Sn 5p": 9, "Sr 4d": 5, "the rest": 13}, "shares_of_the_highest_filled_state_percent": {"S 3p": 95, "Sr 4d": 2, "the rest": 2}, "shares_of_the_lowest_empty_state_percent": {"Sn 5s": 36, "S 3p": 36, "Sn 5p": 8, "Sr 4d": 5, "the rest": 14}}, "structure": {"cell": {"a": 11.525, "b": 12.855, "c": 4.008}, "sites": [["Sr", "2a", 0, 0, 0], ["Sr", "4g", 0.1151, 0.3482, 0], ["Sn", "4h", 0.2166, 0.6034, 0.5], ["S", "2d", 0, 0.5, 0.5], ["S", "4g", 0.1485, 0.7007, 0], ["S", "4h", 0.0843, 0.1752, 0.5], ["S", "4h", 0.2041, 0.9309, 0.5]], "relaxed_in": "r²SCAN", "starting_structure": "a calculated one from the Materials Project"}, "ground_state": {"method": "r²SCAN", "program": "our DFT code", "energy_above_hull_meV_per_atom": 19, "magnetic_order": "none"}, "notes_on_the_results": {"notes": ["Part of Sn 5p lies far down, among the s bands, which pull its lower mark down to −12.3 eV, and can pull its centre too, which comes out at −5.60 eV, so neither is given as a value.", "The remaining notes are on the crystal's structure and ground state.", "At its size, the gap in r²SCAN is typically 20 to 40% too narrow, by our tests, and can be under half the real one."]}, "run_times": {"this_property": ["Our DFT code, r²SCAN single point with density of states, 2 runs (24 atoms, 63 k-points, 350-point k-mesh for the density of states): 44 to 49 s each on 16 vCPUs (AMD EPYC).", "Of these, the runs added for the analysis of the shells (methods run: r²SCAN) used 13 vCPU-minutes.", "Of these, the runs added for the analysis of the band edges (methods run: r²SCAN) used 12 vCPU-minutes.", "A calculation may also rest on runs that weren't added for it."]}}